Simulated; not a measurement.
{"formula": "Hg2SnSiP4", "space_group": "I-4", "property": "surface energy and band edges", "of": {"face": "(1 0 1)", "terminations": ["Hg, with P at 0.82 Å and Sn at 1.28 Å beneath it as cut", "P, with Hg at 0.49 Å beneath it as cut"]}, "method": {"name": "r²SCAN on a slab", "program": "dft"}, "notes": ["The cut breaks 8.3 Hg–P (2.55 to 2.58 Å) and 2.8 Sn–P (2.52 Å) bonds per nm², for the two new faces together.", "The slab's two sides differ, so its energy and stress are their means, and any pair of numbers is in the order of the terminations.", "The slab is bare and stoichiometric. A learned potential (PET-OMat) chose its cut.", "The values leave out spin–orbit coupling."], "caution": "Some of these results are doubtful; see the notes after them.", "values": {"mean_surface_energy_J_per_m2": null, "ionisation_energy_eV": null, "electron_affinity_eV": null}, "structure": {"cell": {"a": 5.782, "c": 11.119}, "sites": [["Hg", "2a", 0, 0, 0], ["Hg", "2c", 0, 0.5, 0.25], ["Sn", "2b", 0, 0, 0.5], ["Si", "2d", 0, 0.5, 0.75], ["P", "8g", 0.225, 0.2711, 0.6338]], "relaxed_in": "r²SCAN", "starting_structure": "a calculated one from the Open Quantum Materials Database", "slab": {"atoms": 32, "thickness_A": 20.5, "surface_cell": {"a": 5.78, "b": 6.9, "gamma": 114.8}}}, "ground_state": {"method": "r²SCAN", "program": "dft", "energy_above_hull_meV_per_atom": 16, "magnetic_order": "none"}, "notes_on_the_results": {"notes": ["As cut, the slab has an electric field inside, from a polar cut or from charge that passes between its sides, and it wasn't relaxed. Another termination of this face needn't have one. Such a field tilts a slab's levels, and makes its energy depend on its thickness. So its figures are unreliable, and none is given as a value.", "The remaining notes are on the crystal's structure and ground state.", "Without spin–orbit coupling, a narrow gap in r²SCAN of a compound of Sb, Te, Hg or Tl can be too wide as well as too narrow."], "on_the_method": {"known_error": "None applies, since it gives no value."}}, "run_times": {"this_property": ["The learned potential PET-OMat, first guess at the structure, which DFT may not use (8 atoms): 9 s on 4 vCPUs (AMD EPYC).", "The learned potential PET-OMat, screening and relaxations of candidate slabs, 4 runs (at most 128 atoms): from 65 s (1 face) to 5.5 min (14 faces) on 16 vCPUs (AMD EPYC), summing to 9.5 min.", "r²SCAN single point, 32 runs: from 17 s (16 atoms, 105 k-points) to 5.5 min (112 atoms, 24 k-points, cell with vacuum) on 16 vCPUs (AMD EPYC), summing to 37 min.", "r²SCAN single point, 5 runs: from 14 s (8 atoms, 225 k-points) to 29 s (8 atoms, 210 k-points) on 4 vCPUs (AMD EPYC), summing to 1.9 min.", "r²SCAN relaxation in a fixed cell, 8 runs (cell with vacuum): from 29 s (24 atoms, 16 k-points, 6 steps) to 2.6 min (80 atoms, 6 k-points, 12 steps) on 16 vCPUs (AMD EPYC), summing to 12 min.", "r²SCAN single point with band energies, 4 runs (cell with vacuum): from 73 s (40 atoms, 25 k-points, bands at 20 k-points) to 2.4 min (80 atoms, 12 k-points, bands at 14 k-points) on 16 vCPUs (AMD EPYC), summing to 8.0 min.", "r²SCAN single point with band energies, 2 runs (8 atoms, bands at 1 k-point): 8 s (75 k-points) and 9 s (5×5×5 k-mesh) on 4 vCPUs (AMD EPYC).", "HSE06 single point with band energies (8 atoms, 75 k-points, bands at 2 k-points): 27 s on 16 vCPUs (AMD EPYC).", "HSE06 single point, 3 runs (cell with vacuum): from 54 s (24 atoms, 9 k-points) to 3.2 min (48 atoms, 6 k-points) on 16 vCPUs (AMD EPYC), summing to 6.3 min.", "Together these used 20 vCPU-hours.", "These runs were for 8 cuts of its faces together."]}}